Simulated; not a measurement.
{"formula": "LiYF4", "space_group": "I4_1/a", "property": "the band gap as a Kohn–Sham gap plus an explicit derivative discontinuity", "method": {"name": "the GLLB-SC potential, starting from the crystal as relaxed in r²SCAN", "program": "GPAW 26.7.0", "run_in": "GLLB-SC", "in_general": "Kuisma and colleagues' potential (2010) models exact exchange, and jumps when an electron is added. It runs self-consistently on the ground state's structure, in any antiferromagnetic order, without spin–orbit coupling. Against measured gaps (Tran and Blaha's list, 2017), at measured cells, ours err by 0.35 eV without bias for 29 common s–p semiconductors. They average 0.8 eV too high for 19 wide-gap insulators, and 0.9 too low for four copper(I) compounds. GPAW gives the levels and the discontinuity, and our own scripts find the band edges. Any check in JDFTx uses pseudopotentials from an atomic solver of our own, since it can't read GPAW's files."}, "values": {"band_gap_in_GLLB-SC_in_eV": 13.86, "excess_of_the_least_direct_gap_over_the_band_gap_in_GLLB-SC_in_eV": 0}, "structure": {"origin_choice": 2, "cell": {"a": 5.158, "c": 10.728}, "sites": [["Li", "4a", 0, 0.25, 0.125], ["Y", "4b", 0, 0.25, 0.625], ["F", "16f", 0.1636, 0.0306, 0.7941]], "relaxed_in": "r²SCAN", "starting_structure": "a measured one from the Crystallography Open Database"}, "notes_on_the_results": {"notes": ["Band gap in GLLB-SC, by GPAW, on the structure that r²SCAN gave: 13.86 eV, direct, at Γ.", "The Kohn–Sham levels lie 9.98 eV apart, and the derivative discontinuity raises the empty ones by 3.88 eV.", "Band gap in r²SCAN itself, by our DFT code in the ground state: 8.92 eV, indirect, from the zone-boundary point k = (0, 0, 1) to Γ. Here k is in the reciprocal axes of the conventional cell."]}, "run_times": {"this_calculation": ["GPAW, GLLB-SC ground state and band-edge search (12 atoms, 75 k-points): 1.8 min on 16 vCPUs (AMD EPYC)."]}}